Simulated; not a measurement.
{"formula": "Si3N4", "space_group": "P6_3/m", "property": "vacancy", "of": {"defect": "Si vacancy", "charge": 0}, "method": {"name": "r²SCAN supercell, relaxed in a fixed cell", "program": "our DFT code", "known_error": "In 25 pure metals the vacancy's energy was 0.3 eV from the measured one on average and up to 1.1 eV off, and five vacancies other than O's in compounds with a gap were 0.2 to 1.1 eV too low; no alloy or metallic compound was checked, and of magnetic compounds only two oxides, whose O vacancies were 0.3 and 0.9 eV too high."}, "notes": ["It is in a supercell of 126 atoms that repeats every 11.6 Å.", "In the compound the chemical potential of Si is at most its element's, and wherever it is lower, the vacancy costs less by as much.", "Only the neutral defect was calculated, though in a crystal with a gap a charged one may cost less.", "The remaining notes are on the crystal's structure and ground state.", "The gap in r²SCAN is typically 20 to 30% too narrow, by our tests."], "caution": "Some of these results are doubtful; see the notes after them.", "structure": {"cell": {"a": 7.606, "c": 2.906}, "sites": [["Si", "6h", 0.1755, 0.4061, 0.25], ["N", "2c", "1/3", "2/3", 0.25], ["N", "6h", 0.3303, 0.2991, 0.25]], "relaxed_in": "r²SCAN", "starting_structure": "a measured one from the Crystallography Open Database"}, "values": {"formation_energy_with_its_atom_put_in_its_element_eV": 11.94, "the_same_with_no_atom_moved_eV": 12.48, "element_as": "Si (space group Fd-3m)", "change_of_net_moment_muB": 4.0, "is_lower_by_another_search": true}, "ground_state": {"method": "r²SCAN", "program": "our DFT code", "energy_above_hull_meV_per_atom": 0, "magnetic_order": "none"}, "notes_on_the_results": {"notes": ["Relaxing moves the nearest atoms: 4 N by 0.06 to 0.16 Å outwards.", "The crystal's gap in r²SCAN is 4.99 eV, and the vacancy leaves 4.0 empty states in it, about 1.0 eV above the valence band (from 0.7 to 1.3 eV in this cell).", "Many real oxides, nitrides and halides trap a hole on one or two anions beside a cation's vacancy, and a functional without exact exchange tends to spread it. So such a vacancy's empty levels may lie much deeper in the gap, and nothing here shows that it is a shallow acceptor.", "A learned potential (PET-OMat) gave DFT its first guess, and found no other low minimum by pushing the atoms around this vacancy. Six further starting structures for DFT had a new bond or two between the vacancy's anions. Those gave no clearly lower form.", "Our separate study of its charges, by VASP in the same functional, gave the neutral vacancy 11.60 eV against its element. So a lower form may have been missed here, though that study's supercell and single k-point may account for a few tenths of an eV."]}, "run_times": {"this_property": ["The learned potential PET-OMat, relaxations of a supercell with a vacancy (125 atoms, 1 defect position): 82 s on 16 vCPUs (Intel Xeon).", "Our DFT code, r²SCAN relaxation in a fixed cell, 15 runs (9 k-points): from 54 s (126 atoms, 4 steps) to 2.9 min (125 atoms, spin-polarised, 6 steps) on 16 vCPUs (AMD EPYC), summing to 28 min.", "Our DFT code, r²SCAN single point, 23 runs (125 atoms, spin-polarised): from 61 s (9 k-points) to 2.1 min (16 k-points) on 16 vCPUs (AMD EPYC), summing to 31 min.", "Our DFT code, r²SCAN single point, 2 runs (14 atoms): 5 s (81 k-points) and 17 s (144 k-points) on 4 vCPUs (Intel Xeon).", "Together these used 16 vCPU-hours.", "Its runs, timed or not, include those on the perfect crystal, but not any shared ones behind its element's energy."]}}